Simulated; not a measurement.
{"formula": "Cu3RhO6", "space_group": "R3", "property": "magnetic ground state among collinear orders", "method": {"name": "r²SCAN", "program": "dft", "known_error": "On insulators without a U in our tests, it told rightly whether a magnet has a net moment or is an antiferromagnet in 124 of 135, missed measured ordered moments by 0.4 μB on average, and gave an order to 9 of 22 that really have none. Its competing phases and elements may have used any of our builds. Put on one zero, their energies agreed within 0.13 meV per atom in nine of ten, but about one magnetic run in fifty ended in another state."}, "notes": ["The moments are spins alone, and a site's is that within a sphere whose radius is about 0.4 of its atom's shortest bond.", "A label such as Cu1 counts that element's sites, in the structure's order."], "caution": "Some of these results are doubtful; see the notes after them.", "structure": {"cell": {"a": 5, "c": 13.481}, "sites": [["Cu", "3a", 0, 0, 0], ["Cu", "3a", 0, 0, 0.1998], ["Cu", "3a", 0, 0, 0.4952], ["Rh", "3a", 0, 0, 0.6934], ["O", "9b", 0.0066, 0.7004, 0.5962], ["O", "9b", 0.027, 0.3617, 0.7625]], "relaxed_in": "r²SCAN", "starting_structure": "a calculated one from the Alexandria database"}, "values": {"magnetic_order": "ferrimagnetic", "kind_of_order_is_decided_in_this_method": true, "net_moment_μB_per_formula_unit": 2.0, "magnetisation_T": 0.24, "site_moments_μB": {"Cu1": 0.81, "Cu2": 0.84, "Cu3": -0.72, "Rh": 0.18, "O1": 0.13, "O2": 0.15}, "list_of_orders": [{"order": "the ground state's order (spins opposed in all of the Cu3–Rh pairs at 2.73 Å, none of the Cu1–Cu2 pairs at 2.74 Å, all of the Cu2–Cu3 pairs at 2.95 Å, none of the Cu2–Rh pairs at 3.62 Å and all of the Cu1–Cu3 pairs at 3.72 Å)", "energy_meV_per_magnetic_atom": -55}, {"order": "spins opposed in none of the Cu3–Rh pairs at 2.73 Å, all of the Cu1–Cu2 pairs at 2.74 Å, none of the Cu2–Cu3 pairs at 2.95 Å, none of the Cu2–Rh pairs at 3.62 Å and all of the Cu1–Cu3 pairs at 3.72 Å (0.3 μB on Rh)", "energy_meV_per_magnetic_atom": -46}, {"order": "spins opposed in all of the Cu3–Rh pairs at 2.73 Å, none of the Cu1–Cu2 pairs at 2.74 Å, none of the Cu2–Cu3 pairs at 2.95 Å, all of the Cu2–Rh pairs at 3.62 Å and all of the Cu1–Cu3 pairs at 3.72 Å", "energy_meV_per_magnetic_atom": -45}, {"order": "parallel spins (0.5 μB on Rh)", "energy_meV_per_magnetic_atom": 0}]}, "ground_state": {"method": "r²SCAN", "program": "dft", "energy_above_hull_meV_per_atom": 58}, "notes_on_the_results": {"notes": ["By their coarse meshes of k-points, the list's energies can be several meV off.", "Spins are parallel out to 2.69 Å, and opposed in all of the Cu2–Cu3 pairs at 2.93 Å and in none of the Cu1–Cu2 pairs at 3.40 Å.", "This is the lowest state found from 32 collinear starts. The list's distances and energies, per Cu, are from rougher runs with fewer k-points, on the structure relaxed from parallel spins. With the two compared states relaxed and with the full k-points, this state lies 79 meV per Cu below parallel spins. The list leaves out further states, from −36 up.", "Without a U, the gap in r²SCAN of a compound with moments on an open d shell can be several times too narrow."]}}